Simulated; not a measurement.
{"formula": "CaIrAuGa2", "space_group": "P4/nmm", "property": "plasma frequency and Fermi velocity", "method": {"name": "r²SCAN", "program": "The DFT code and BoltzTraP2 26.3.1", "known_error": "In our tests on 28 metals, its plasma frequencies missed the measured ones by 13% in the median and were mostly too high, most of all in the magnets Fe and FeSn, at 1.7 and 2.6 times the measured."}, "notes": ["BoltzTraP2 interpolated the bands from 276 irreducible k-points. The sums over the Fermi surface are at 300 K, without spin–orbit coupling. The plasma frequency is Drude's, unscreened. All electrons are taken to have one mean free path λ, which isn't calculated. Correlations that make electrons heavier are left out."], "values": {"plasma_frequency_eV": 4.94, "rms_fermi_velocity_1e5_m_per_s": 6.36, "resistivity_times_mean_free_path_1e-16_ohm_m2": 13.6, "lowest_plasma_frequency_eV": 3.84, "highest_plasma_frequency_eV": 5.41, "resistivity_times_mean_free_path_along_best_axis_1e-16_ohm_m2": 11.3, "resistivity_times_mean_free_path_along_worst_axis_1e-16_ohm_m2": 22.8}, "structure": {"origin_choice": 2, "cell": {"a": 4.354, "c": 10.176}, "sites": [["Ca", "2c", 0.25, 0.25, 0.2584], ["Ir", "2c", 0.25, 0.25, 0.6233], ["Au", "2a", 0.75, 0.25, 0], ["Ga", "2b", 0.75, 0.25, 0.5], ["Ga", "2c", 0.25, 0.25, 0.8597]], "relaxed_in": "r²SCAN", "starting_structure": "a calculated one from the Open Quantum Materials Database"}, "ground_state": {"method": "r²SCAN", "program": "dft", "energy_above_hull_meV_per_atom": 44, "magnetic_order": "none"}, "notes_on_the_results": {"notes": ["The plasma frequency is 5.41 eV in the ab plane and 3.84 along c, with a root mean square of 4.94. On their own k-mesh, these sums have 0.45 states per eV and atom at the Fermi level.", "The resistivity times λ is 11.3 × 10⁻¹⁶ Ω m² in the ab plane and 22.8 along c, with a harmonic mean of 13.6."]}, "run_times": {"this_property": ["r²SCAN single point with band energies (10 atoms, 256 k-points, bands at 50 k-points): 17 s on 4 vCPUs (AMD EPYC).", "r²SCAN single point with band energies, 4 runs (10 atoms, 256 k-points): from 9 s (bands at 126 k-points) to 15 s (bands at 320 k-points) on 16 vCPUs, summing to 45 s.", "BoltzTraP2, band interpolation and Boltzmann transport, 3 runs (10 atoms, 10 bands): from 5 s (50 irreducible k-points) to 6 s (276 irreducible k-points) on 4 vCPUs (AMD EPYC), summing to 17 s.", "Together these used 14 vCPU-minutes."]}}